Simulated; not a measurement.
{"formula": "Sr2GaSnAs", "space_group": "P2_1/m", "property": "relaxed structure and formation energy", "method": {"name": "r²SCAN+rVV10", "program": "dft"}, "notes": ["A learned potential took the relaxation's first steps, and DFT finished it. No distortion of lower symmetry was looked for, except any that an order of spins or orbitals brings, so the crystal may be unstable against one.", "The values with spin–orbit coupling rest on a further run, with no atom moved. All the others leave it out.", "The hull is built from a list of measured and predicted phases of these elements, in the same method. Most of those were relaxed by a learned potential and then loosely by DFT, which in a few left the potential's cell as it was.", "A label such as Sr1 counts that element's sites, in the structure's order.", "Our list of phases has no other structure of this formula, so none was compared."], "caution": "Some of these results are doubtful; see the notes after them.", "values": {"formation_energy_eV_per_atom": -0.895, "energy_above_hull_meV_per_atom": 49, "cohesive_energy_eV_per_atom": 3.58, "band_gap_eV": 0.0, "states_at_fermi_level_per_eV_per_atom": 0.03, "unenhanced_sommerfeld_coefficient_mJ_per_K2_per_mol_of_atoms": 0.08, "density_g_per_cm3": 4.67, "volume_Å3_per_atom": 31.16, "magnetic_order": "none", "formation_energy_with_spin_orbit_eV_per_atom": -0.896, "band_gap_with_spin_orbit_eV": 0.0, "states_at_fermi_level_with_spin_orbit_per_eV_per_atom": 0.03, "dimensions_of_bonding": 3, "is_polar": false, "nearest_neighbours_Å": {"Ga–As": 2.37, "Ga–Sn": 2.67, "Sr–As": 3.0}, "neighbours": {"Sr1": "2 As at 3.06 Å (94° apart), 1 Ga at 3.41 Å and 3 Sn (2 at 3.54 and 1 at 3.66 Å) [1 more Sn at 4.19 Å]", "Sr2": "3 As (1 at 3.00 and 2 at 3.10 Å), 1 Ga at 3.51 Å and 2 Sn at 3.61 Å [1 more Sn at 3.91 Å]", "Ga": "1 As at 2.37 Å and 2 Sn at 2.67 Å", "Sn": "2 Ga at 2.67 Å (114° apart) and 5 Sr (2 at 3.54, 2 at 3.61 and 1 at 3.66 Å) [1 more Sr at 3.91 Å]", "As": "1 Ga at 2.37 Å and 5 Sr (1 at 3.00, 2 at 3.06 and 2 at 3.10 Å) [AsGaSr₅ octahedron, angles 82 to 100°]"}, "lowest_mixture_of_other_formulas": [{"formula": "Sr3GaAs3", "space_group": "Pnma", "share_of_atoms": 0.467, "formation_energy_eV_per_atom": -1.228, "structure_is_from": "the Materials Project"}, {"formula": "SrGaSn", "space_group": "P6_3/mmc", "share_of_atoms": 0.4, "formation_energy_eV_per_atom": -0.655, "structure_is_from": "the Materials Project"}, {"formula": "SrSn", "space_group": "Cmcm", "share_of_atoms": 0.133, "formation_energy_eV_per_atom": -0.819, "structure_is_from": "the Materials Project"}], "energy_above_that_mixture_meV_per_atom": 49}, "structure": {"cell": {"a": 7.629, "b": 4.475, "c": 9.542, "beta": 106.93}, "sites": [["Sr", "2e", 0.1902, 0.25, 0.4003], ["Sr", "2e", 0.2382, 0.25, 0.9747], ["Ga", "2e", 0.51, 0.25, 0.7346], ["Sn", "2e", 0.6895, 0.25, 0.3], ["As", "2e", 0.8339, 0.25, 0.824]], "relaxed_in": "r²SCAN+rVV10", "before_relaxation": {"source": "a calculated one from the Open Quantum Materials Database", "space_group": "P2_1/m", "cell": {"a": 7.664, "b": 4.517, "c": 9.614, "beta": 107.14}, "sites": [["Sr", "2e", 0.1892, 0.25, 0.3991], ["Sr", "2e", 0.2425, 0.25, 0.9773], ["Ga", "2e", 0.5076, 0.25, 0.7325], ["Sn", "2e", 0.6966, 0.25, 0.3017], ["As", "2e", 0.836, 0.25, 0.825]]}}, "notes_on_the_results": {"notes": ["The states at the Fermi level are averaged over about 0.1 eV. Its bands overlap so little that this average may be what gives it most of them, so they and the Sommerfeld coefficient are only rough.", "Through its 2 As, Sr1 shares an edge with 1 Sr, and corners with 6 Sr (Sr–As–Sr 94 to 167°). Through its 3 As, Sr2 shares edges with 3 Sr, and corners with 6 Sr (Sr–As–Sr 92 to 167°). That count leaves out Ga and Sn.", "The formation energy is relative to fcc Sr (ferromagnetic in r²SCAN+rVV10, unlike the real metal; the moments lower that metal by about 8 meV per Sr atom), α-Ga, grey Sn and grey As.", "No moments survive from a start with parallel spins.", "It has no gap, as the valence and conduction bands overlap, by at least 0.06 eV.", "With spin–orbit coupling it has no gap, as the valence and conduction bands overlap by at least 0.06 eV. Without it there is none, as they overlap by at least 0.06 eV. The two overlaps come from different k-points, so a change in them needn't all be the coupling's.", "Its bands, in r²SCAN+rVV10, touch or overlap only slightly, and that functional can close a real gap."], "on_the_method": {"known_error": "On compounds with a large volume per atom in our tests, it missed measured formation enthalpies by 0.06 eV per atom and volumes by 1.7% on average. Its competing phases and elements may have used any of our builds. Put on one zero, their energies agreed within 0.13 meV per atom in nine of ten, but about one magnetic run in fifty ended in another state."}}, "run_times": {"relaxation_and_ground_state": ["The learned potential PET-MAD, first guess at the structure, which DFT may not use (10 atoms): 18 s on 4 vCPUs (AMD EPYC).", "r²SCAN+rVV10 single point, 2 runs (10 atoms): 12 s (120 k-points, light settings) and 18 s (32 k-points, spin-polarised) on 4 vCPUs (AMD EPYC).", "r²SCAN+rVV10 single point, 2 runs (10 atoms): 11 s (120 k-points, spin-polarised, light settings) and 12 s (280 k-points) on 16 vCPUs (AMD EPYC).", "r²SCAN+rVV10 relaxation (10 atoms, 120 k-points, 6 steps): 15 s on 16 vCPUs (AMD EPYC).", "r²SCAN+rVV10 single point with band energies, 3 runs (10 atoms, 144 k-points): from 9 s (bands at 17 k-points) to 15 s (bands at 213 k-points) on 16 vCPUs (AMD EPYC), summing to 34 s.", "r²SCAN+rVV10 single point with density of states (10 atoms, 72 k-points, 576-point k-mesh for the density of states): 8 s on 16 vCPUs (AMD EPYC).", "r²SCAN+rVV10+SOC single point with density of states (10 atoms, 72 k-points, 576-point k-mesh for the density of states): 27 s on 16 vCPUs (AMD EPYC).", "r²SCAN+rVV10+SOC single point with band energies (10 atoms, 72 k-points, bands at 14 k-points): 16 s on 16 vCPUs (AMD EPYC).", "Together these used 36 vCPU-minutes."]}}